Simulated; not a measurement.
{"formula": "Mg2HgS3", "space_group": "Fdd2", "property": "lattice thermal conductivity", "of": {"temperature_K": 300}, "method": {"name": "the phonons' Boltzmann equation with three-phonon, four-phonon and isotope scattering, and wave-like tunnelling between branches, on forces from r²SCAN", "program": "The DFT code, phono3py 4.13 and FourPhonon 1.3, with our own scripts for the force constants", "known_error": "In our test of r²SCAN near 300 K on 44 crystals that are bonded in three dimensions, it lay typically 13% above single crystals' measured values and 50% above polycrystals', and one in ten was off by a factor of 2."}, "notes": ["Mg and Hg are ordered here on sites with like surroundings, over which a real sample may mix them at random. The conductivity is the ordered model's. Scattering by disorder is left out, so the disordered alloy's may be several times lower, above all where it mixes unlike masses.", "The conductivity is a mean over directions, for the perfect lattice as it is at 0 K, whether or not that survives to this temperature.", "The force constants were fitted to the forces in 70 randomly displaced supercells, with Born charges found by perturbation theory with r²SCAN.", "The strongest bonds set the cubic forces' share, which says little of a loosely held atom.", "The carriers' medians are weighted by the heat that each mode carries, and that of the free path needn't be the product of the other two. These medians follow whichever modes still carry the heat, so more scattering can raise them.", "Branches are counted from the lowest at each wavevector.", "The phonons' mesh has 300 wavevectors, and a listed mode's share of the heat is that of all its equivalent wavevectors together. The modes nearest Γ also stand for the longer waves that the mesh misses, so their shares, and those of the lowest frequencies, depend on the mesh. The four-phonon rates are sampled at random, so the lifetime and share of a mode that is scattered mostly that way can be far off.", "Tunnelling between branches is in the conductivity, and is left out of the shares of the heat and of the medians.", "This cell is nearly made up of copies of a smaller one, whose branches it folds together, so tunnelling's share isn't settled. In our test, on structures that a learned potential relaxed and with its forces, practically pure MgO, Si and AlN in cells of 16 to 64 atoms got 11 to 25% less conductivity than in their own cells, and up to 22% of it counted as tunnelling, against under 1%.", "Wavevectors q are in the reciprocal axes of the conventional cell.", "The values leave out spin–orbit coupling.", "The remaining notes are on the crystal's structure and ground state.", "The gap in r²SCAN is typically 20 to 30% too narrow, by our tests."], "values": {"conductivity_W_per_m_K": 1.8, "conductivity_by_axis_W_per_m_K": {"a": 1.7, "b": 1.9, "c": 1.8}, "isotopically_pure_conductivity_W_per_m_K": 1.8, "conductivity_in_100_nm_grains_W_per_m_K": 1.2, "conductivity_by_axis_within_one_100_nm_grain_W_per_m_K": {"a": 1.4, "b": 1.0, "c": 1.3}, "frequency_below_which_heat_is_carried_in_100_nm_grains_cm-1": {"50%": 92, "90%": 169}, "percent_of_heat_by_the_lowest_three_branches_in_100_nm_grains": 32, "lattice_thermal_diffusivity_mm2_per_s": 1.1, "isochoric_heat_capacity_MJ_per_m3_K": 1.57, "heat_carriers": {"median_free_path_nm": 22, "median_speed_km_per_s": 1.8, "median_lifetime_ps": 19, "percent_of_heat_capacity_that_carries_half_the_heat": 0.67}, "frequency_below_which_heat_is_carried_cm-1": {"50%": 26, "90%": 150}, "percent_of_heat_by_frequency_cm-1": {"0 to 25": 50, "25 to 50": 8, "50 to 75": 2, "75 to 100": 11, "100 to 125": 11, "125 to 150": 9, "150 to 175": 4, "175 to 200": 1, "200 to 225": 1, "over 225": 5}, "percent_of_heat_by_branch": {"1": 22, "2": 18, "3": 13, "4": 1, "5": 1, "6": 0, "7 to 72": 45}, "modes_that_carry_the_most_heat": [{"branch": 3, "at": "q = (0, 1/3, 0)", "equivalent_wavevectors": 2, "frequency_cm-1": 21, "speed_km_per_s": 4.2, "lifetime_ps": 160, "percent_of_heat": 10.1}, {"branch": 2, "at": "q = (0, 1/3, 0)", "equivalent_wavevectors": 2, "frequency_cm-1": 13, "speed_km_per_s": 2.7, "lifetime_ps": 130, "percent_of_heat": 3.5}, {"branch": 1, "at": "q = (1/5, 1/3, 0)", "equivalent_wavevectors": 4, "frequency_cm-1": 18, "speed_km_per_s": 2.1, "lifetime_ps": 64, "percent_of_heat": 3.4}, {"branch": 2, "at": "q = (1/5, 1/3, 1/5)", "equivalent_wavevectors": 8, "frequency_cm-1": 25, "speed_km_per_s": 2.3, "lifetime_ps": 28, "percent_of_heat": 3.0}, {"branch": 2, "at": "q = (0, 0, 1/5)", "equivalent_wavevectors": 2, "frequency_cm-1": 13, "speed_km_per_s": 2.1, "lifetime_ps": 110, "percent_of_heat": 2.8}, {"branch": 2, "at": "q = (0, 1/3, 1/5)", "equivalent_wavevectors": 4, "frequency_cm-1": 14, "speed_km_per_s": 2.0, "lifetime_ps": 76, "percent_of_heat": 2.6}, {"branch": 1, "at": "q = (0, 1/3, 1/5)", "equivalent_wavevectors": 4, "frequency_cm-1": 14, "speed_km_per_s": 1.8, "lifetime_ps": 83, "percent_of_heat": 2.4}, {"branch": 1, "at": "q = (0, 0, 1/5)", "equivalent_wavevectors": 2, "frequency_cm-1": 12, "speed_km_per_s": 2.0, "lifetime_ps": 110, "percent_of_heat": 2.3}], "heat_capacity_weighted_anharmonic_linewidth_percent_of_frequency": 2.4, "cubic_forces_at_classical_thermal_displacements_percent_of_harmonic": 24, "four_phonon_percent_of_heat_carrying_phonons_scattering": 22, "tunnelling_percent_of_conductivity": null}, "structure": {"cell": {"a": 8.116, "b": 24.353, "c": 11.504}, "sites": [["Mg", "8a", 0, 0, 0], ["Mg", "8a", 0, 0, 0.4986], ["Mg", "16b", 0.0015, 0.1657, 0.4978], ["Hg", "16b", 0.0004, 0.3312, 0.4989], ["S", "16b", 0, 0.2455, 0.3684], ["S", "16b", 0.0102, 0.0811, 0.875], ["S", "16b", 0.0092, 0.4173, 0.8775]], "relaxed_in": "r²SCAN", "starting_structure": "a calculated one from the Alexandria database"}, "ground_state": {"method": "r²SCAN", "program": "dft", "energy_above_hull_meV_per_atom": 34, "magnetic_order": "none"}, "notes_on_the_results": {"notes": ["The conductivity would be 29% higher without four-phonon scattering, and 3% higher in the relaxation-time approximation.", "Our own correction for the longest sound waves, which phono3py's mesh samples poorly, gives 9% of the conductivity.", "The grains' walls are taken to scatter every phonon. The conductivity in grains includes 0.28 W/(m K) of tunnelling, which was calculated again with the walls' scattering added to the modes' widths. The values by axis within one grain include tunnelling.", "Tunnelling isn't calculated again for the mean values without four-phonon scattering and with one isotope of each element, but is held at 0.28 W/(m K).", "By the fitted force constants, the lowest optical mode at Γ is 29 cm⁻¹, moving the atoms mostly along a, with 86% of its kinetic energy on Hg and 11% on S; and the lowest mode of the waves that double the cell, at the zone-boundary point q = (0, 1, 0), is 20 cm⁻¹, moving the atoms mostly along a, with 69% of its kinetic energy on Hg and 21% on S. Under 40 cm⁻¹ the fit can be off by tens of cm⁻¹, and can hide a weak instability. A mode can be low because its atoms are heavy, so these shares needn't show which atom is held most loosely.", "A separate calculation of its harmonic spectrum, by frozen waves, found no imaginary mode at its own wavevectors."]}, "run_times": {"this_property": ["Drawing of randomly displaced supercells: 2 s on 4 vCPUs (Intel Xeon).", "r²SCAN single point, 74 runs: from 12 s (72 atoms, 4 k-points) to 68 s (120 atoms, 2×2×2 k-mesh) on 16 vCPUs (AMD EPYC), summing to 33 min.", "r²SCAN DFPT permittivity and Born charges with their ground state (24 atoms, 32 k-points, further k-points of its own for the field's response): 2.0 min on 16 vCPUs (AMD EPYC).", "phono3py and FourPhonon, phonon Boltzmann transport with three-phonon scattering and randomly sampled four-phonon processes, after a fit of force constants to given forces (24 atoms, 300 three-phonon q-points): 12 min on 16 vCPUs (AMD EPYC).", "Together these used 13 vCPU-hours."]}}